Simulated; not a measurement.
{"formula": "AuZn", "space_group": "Pm-3m", "property": "phonon-limited electrical resistivity", "method": {"name": "Harmonic phonons and their coupling to the electrons by linear response in r²SCAN, without spin–orbit coupling, and then the Boltzmann equation, whose result our own script scales to the converged plasma energy", "program": "dft", "known_error": "In our tests it gave 0.35 to 1.6 times the measured resistivities of 37 compounds, and typically 0.85 times."}, "notes": ["The mesh of phonons stands for a supercell 16 Å wide. The electrons' smearing of 0.4 eV, with which the phonons were calculated, can hide a weak charge-density wave. For the sums over the Fermi surface, the phonons and their coupling were interpolated onto a much denser mesh.", "The wire is a square one along an edge of the cubic cell, whose walls scatter every electron diffusely. Wires in other directions may differ: in our two tests on cubic metals, they gave up to 7% more in NiAl, and about twice as much in ReO₃.", "Spin–orbit coupling is left out, which may matter with Au.", "In our tests on 20 superconductors, λ in r²SCAN was typically 1.5 times the value inferred from experiment.", "The remaining notes are on the crystal's structure and ground state.", "A real form can lie above another if it is made at high pressure or temperature. DFT can also misrank two forms, as r²SCAN puts rutile above anatase, and hcp Co above bcc."], "values": {"resistivity_300K_microohm_cm": 10, "resistivity_rise_300K_percent_per_K": 0.34, "resistivity_77K_microohm_cm": 2.5, "resistivity_of_8nm_wire_along_best_of_three_axes_300K_microohm_cm": 22, "current_weighted_mean_free_path_300K_nm": 9.2, "drude_lifetime_300K_fs": 5.0, "electronic_thermal_conductivity_by_wiedemann_franz_300K_W_per_m_K": 70, "plasma_energy_eV": 9.7, "root_mean_square_fermi_speed_1e6_m_per_s": 1.57, "states_of_both_spins_at_fermi_level_per_eV_per_atom": 0.23, "electron_phonon_coupling_lambda": 0.74, "transport_electron_phonon_coupling": 0.92, "phonon_energy_below_which_half_of_the_transport_coupling_lies_meV": 4.1, "phonon_energy_below_which_half_of_the_resistivity_at_77K_lies_meV": 3.9}, "measured": ["Measured: resistivity 7.9 μΩ cm (298 K)."], "structure": {"cell": {"a": 3.148}, "sites": [["Au", "1a", 0, 0, 0], ["Zn", "1b", 0.5, 0.5, 0.5]], "relaxed_in": "r²SCAN", "starting_structure": "a measured one from the Crystallography Open Database"}, "ground_state": {"method": "r²SCAN", "program": "dft", "energy_above_hull_meV_per_atom": 10, "magnetic_order": "none"}, "notes_on_the_results": {"notes": ["A separate calculation in PBEsol, with spin–orbit coupling, found an imaginary harmonic phonon, of 2.1i meV. So the crystal may distort, or its softest phonons may depend much on the method or the meshes, and these values may be well off.", "In μΩ cm, the resistivity is 1207 times the transport coupling, λ_tr, over the square of the plasma energy in eV, times 0.99 for how fully 300 K excites the phonons, and times 0.88 for the rest: the current favours the states that scatter least, and the bands change within kT of the Fermi level. The rise with temperature and the value at 77 K are by Ziman's formula, which at 77 K lay 10 to 80% above the full Boltzmann equation in our tests.", "The mean free path isn't scaled to the converged plasma energy, and its convergence with the mesh for the Fermi surface wasn't checked. With an eighth of the points on the mesh for the Fermi surface, the resistivity comes out 1% lower, and the wire's differs by 2%. The full mesh's density of states is within 3% of the converged one. There were 3 runs, in which the phonons' mesh, the k-points and the Fermi surface's mesh stood for supercells of the following widths. At 13, 40 and 98 Å, a calculated phonon was imaginary, at 0.7i meV, and λ was 0.71. At 13, 53 and 98 Å, the softest phonons depended much on their interpolation, and λ was 0.74. The run at 16, 63 and 101 Å gave this result. Since another run had very soft or imaginary phonons, the crystal may be nearly unstable, and the result is rougher than usual. At q = (0.5, 0, 0) and q = (0.5, 0.5, 0) in the reciprocal axes of the cell that is given, where a distortion would double the primitive cell, the phonons are merely interpolated, so an instability there could be missed. Correcting the interpolated phonons on a finer mesh of k-points moves λ by an estimated 20%, so it is rougher than usual.", "The remaining notes are on the crystal's structure and ground state.", "The crystal lies 10 meV per atom above another structure of this formula, one built by analogy with a form of AuBe, in space group P2_13."]}, "run_times": {"this_property": ["r²SCAN single point (2 atoms, 7×7×7 k-mesh): 3 s on 4 vCPUs (AMD EPYC).", "r²SCAN relaxation, 2 runs (2 atoms, 4 steps): 7 s (2,916 k-points) and 10 s (6,912 k-points) on 4 vCPUs (AMD EPYC).", "r²SCAN DFPT electron–phonon coupling with its ground state, Boltzmann resistivity and Eliashberg equations, 2 runs (2 atoms, 54-point q-mesh, 21,296-point fine k- and q-mesh): 3.4 min (1,458 k-points) and 4.0 min (3,456 k-points) on 16 vCPUs (AMD EPYC).", "r²SCAN DFPT electron–phonon coupling with its ground state, Boltzmann resistivity and Eliashberg equations (2 atoms, 20×20×20 k-mesh, 5×5×5 q-mesh, 32×32×32 fine k- and q-mesh): 3.7 min on 60 vCPUs (Intel Xeon).", "Together these used 5.7 vCPU-hours."]}}